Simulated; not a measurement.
{"formula": "Ce2Pd4In5", "space_group": "P2_1/m", "property": "magnetic ground state among collinear orders", "method": {"name": "r²SCAN", "program": "dft", "known_error": "On compounds of Ce, Yb and the actinides in our tests, it told rightly whether a magnet has a net moment or is an antiferromagnet in 29 of 41, and gave moments to 30 of 43 that have no magnetic order. Its competing phases and elements may have used any of our builds. Put on one zero, their energies agreed within 0.13 meV per atom in nine of ten, but about one magnetic run in fifty ended in another state."}, "notes": ["The moments are spins alone, and a site's is that within a sphere whose radius is about 0.4 of its atom's shortest bond.", "A label such as Ce1 counts that element's sites, in the structure's order.", "r²SCAN leaves the 4f electron of trivalent Ce at the Fermi level, which can make an insulator a metal. A partly filled 4f shell has several states in r²SCAN, and a calculation can end in one that is up to 0.1 eV per atom above the lowest.", "r²SCAN can give a metal moments that are too large, or that the real one lacks, and can choose the wrong order.", "The moment on Ce is the spin alone, without the orbital moment, which opposes the spin and is usually larger."], "caution": "Some of these results are doubtful; see the notes after them.", "structure": {"cell": {"a": 9.652, "b": 4.662, "c": 10.687, "beta": 103.47}, "sites": [["Ce", "2e", 0.1764, 0.25, 0.2011], ["Ce", "2e", 0.2684, 0.25, 0.6114], ["Pd", "2e", 0.3787, 0.25, -0.0005], ["Pd", "2e", 0.4831, 0.25, 0.3125], ["Pd", "2e", 0.8712, 0.25, 0.9876], ["Pd", "2e", 0.9328, 0.25, 0.3192], ["In", "2e", 0.0936, 0.25, 0.8608], ["In", "2e", 0.5815, 0.25, 0.8502], ["In", "2e", 0.6099, 0.25, 0.5741], ["In", "2e", 0.6704, 0.25, 0.1511], ["In", "2e", 0.9197, 0.25, 0.5804]], "relaxed_in": "r²SCAN", "starting_structure": "a calculated one from the Materials Project"}, "values": {"magnetic_order": "antiferromagnetic", "net_moment_μB_per_formula_unit": 0.0, "site_moments_μB": {"Ce1": [0.97, -0.97], "Ce2": [1.04, -1.04]}}, "ground_state": {"method": "r²SCAN", "program": "dft", "energy_above_hull_meV_per_atom": 11}, "notes_on_the_results": {"notes": ["By their coarse meshes of k-points, the list's energies can be several meV off.", "Spins are parallel out to 4.27 Å, and opposed in all of the Ce1–Ce1 pairs at 4.66 Å and in all of the Ce2–Ce2 pairs at 4.66 Å. The spins form (010) layers 2.3 Å apart, two up and two down.", "This is the lowest state found from 23 collinear starts. The list's distances and energies, per Ce, are from rougher runs with fewer k-points, on the structure relaxed from parallel spins. With the full k-points, and relaxed only where that promised a gain, this state lies 26 meV per Ce below parallel spins. Relaxing this order promised next to no gain, so its structure is the one to which the parallel start relaxed. The list leaves out further states, from −25 up."]}}